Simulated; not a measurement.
{"formula": "BaBS3", "space_group": "P1", "property": "surface energy and band edges", "of": {"face": "(1 1 2)", "terminations": ["S, with B at 1.05 Å beneath it as cut", "3 S, with B at 0.19 Å beneath it as cut"]}, "method": {"name": "r²SCAN+rVV10 on a slab", "program": "dft"}, "notes": ["The cut breaks 10.6 Ba–S (3.05 to 3.64 Å) bonds per nm², for the two new faces together.", "The slab's two sides differ, so its energy and stress are their means, and any pair of numbers is in the order of the terminations.", "The slab is bare and stoichiometric. A learned potential (PET-OMat) chose its cut.", "The remaining notes are on the crystal's structure and ground state.", "The gap in r²SCAN+rVV10 is typically 20 to 30% too narrow, by our tests."], "caution": "Some of these results are doubtful; see the notes after them.", "values": {"mean_surface_energy_J_per_m2": null, "ionisation_energy_eV": null, "electron_affinity_eV": null}, "structure": {"cell": {"a": 4.38, "b": 6.617, "c": 9.372, "alpha": 70.56, "beta": 78.41, "gamma": 89.7}, "sites": [["Ba", "1a", 0, 0, 0], ["Ba", "1a", 0.2081, 0.6814, 0.5655], ["B", "1a", 0.2783, 0.3272, 0.232], ["B", "1a", 0.5497, 0.592, 0.8777], ["S", "1a", 0.3848, 0.5874, 0.0752], ["S", "1a", 0.42, 0.0743, 0.2376], ["S", "1a", 0.5927, 0.3672, 0.8095], ["S", "1a", 0.638, 0.8687, 0.751], ["S", "1a", 0.8134, 0.6377, 0.3421], ["S", "1a", 0.9913, 0.3358, 0.3994]], "relaxed_in": "r²SCAN+rVV10", "starting_structure": "a calculated one from the Alexandria database", "slab": {"atoms": 60, "thickness_A": 19.9, "surface_cell": {"a": 7.92, "b": 9.66, "gamma": 99.2}}}, "ground_state": {"method": "r²SCAN+rVV10", "program": "dft", "energy_above_hull_meV_per_atom": 55, "magnetic_order": "none"}, "notes_on_the_results": {"notes": ["As cut, the slab has an electric field inside, from a polar cut or from charge that passes between its sides, and it wasn't relaxed. Another termination of this face needn't have one. Such a field tilts a slab's levels, and makes its energy depend on its thickness. So its figures are unreliable, and none is given as a value."], "on_the_method": {"known_error": "None applies, since it gives no value."}}, "run_times": {"this_property": ["The learned potential PET-OMat, first guess at the structure, which DFT may not use (10 atoms): 10 s on 4 vCPUs (Intel Xeon).", "The learned potential PET-OMat, screening and relaxations of candidate slabs, 6 runs (at most 128 atoms): from 63 s (1 face) to 7.0 min (15 faces) on 16 vCPUs, summing to 14 min.", "r²SCAN+rVV10 single point, 25 runs: from 11 s (20 atoms, 48 k-points) to 11 min (120 atoms, 24 k-points, cell with vacuum) on 16 vCPUs, summing to 52 min.", "r²SCAN+rVV10 single point, 5 runs (10 atoms): from 7 s to 18 s (both of those: 72 k-points) on 4 vCPUs, summing to 67 s.", "r²SCAN+rVV10 single point with band energies (10 atoms, 36 k-points, bands at 1 k-point): 12 s on 4 vCPUs (Intel Xeon).", "HSE06 single point with band energies (10 atoms, 36 k-points, bands at 3 k-points): 27 s on 16 vCPUs (Intel Xeon).", "Together these used 18 vCPU-hours.", "These runs were for 9 cuts of its faces together."]}}